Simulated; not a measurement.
{"formula": "C2H8Co2O8P2", "space_group": "P2_1/c", "property": "phonon spectrum", "method": {"name": "harmonic phonons by finite displacements in r²SCAN+rVV10", "program": "Our DFT code for the forces and phonopy 4.13 for the interpolation, with our own scripts for the force constants and sums", "known_error": "In our tests of r²SCAN, 11 of 136 crystals with a measured structure had an imaginary mode, and in 7 crystals whose lowest mode was at 20i to 73i cm⁻¹, VASP's lay within 9 cm⁻¹ of it."}, "notes": ["The LO–TO splitting is from Born charges and ε∞ found by perturbation theory in our DFT code with PBEsol+U, on the crystal as relaxed in PBEsol+U, with a U of 3.32 eV on Co, so the longitudinal modes and the highest frequency are less sure than the rest.", "The optical frequencies at Γ are without the shift of the longitudinal modes.", "The zone's boundary is listed only where a wave doubles the cell.", "A negative frequency is an imaginary one.", "Wavevectors q are in the reciprocal axes of the conventional cell.", "The remaining notes are on the crystal's structure and ground state.", "Without a U, the gap in r²SCAN+rVV10 of a compound with moments on an open d shell can be several times too narrow.", "r²SCAN+rVV10 can choose the wrong magnetic order, or give one to a crystal that really has none."], "caution": "Some of these results are doubtful; see the notes after them.", "values": {"has_imaginary_modes": null, "highest_frequency_cm-1": 3618, "optical_frequencies_at_gamma_cm-1": [36, 37, 111, 114, 130, 131, 139, 143, 144, 146, 152, 156, 158, 161, 162, 175, 187, 194, 196, 199, 200, 201, 206, 209, 217, 220, 220, 225, 230, 234, 240, 242, 242, 252, 265, 267, 282, 284, 290, 313, 313, 319, 322, 325, 335, 335, 346, 350, 369, 370, 375, 386, 391, 411, 421, 471, 485, 495, 497, 505, 517, 541, 554, 558, 570, 577, 597, 719, 719, 750, 764, 768, 784, 795, 799, 802, 806, 810, 811, 812, 814, 893, 894, 940, 943, 944, 966, 969, 986, 989, 993, 1032, 1033, 1093, 1098, 1103, 1113, 1117, 1122, 1203, 1209, 1298, 1298, 1311, 1311, 1427, 1427, 1430, 1432, 1580, 1580, 1586, 1586, 3018, 3018, 3031, 3031, 3072, 3072, 3090, 3091, 3548, 3549, 3552, 3552, 3591, 3591, 3592, 3593], "highest_longitudinal_frequency_at_gamma_cm-1": 3618, "frequencies_at_zone_boundary_cm-1": {"q = (0, 1/2, 0)": [16, 16, 19, 19, 92, 92, 98, 98, 137, 137, 143, 143, 154, 154, 163, 163, 175, 175, 182, 182, 183, 183, 187, 187, 200, 200, 217, 217, 224, 224, 227, 227, 239, 239, 250, 250, 254, 254, 259, 259, 266, 266, 305, 305, 324, 324, 336, 336, 340, 340, 367, 367, 385, 385, 389, 389, 423, 423, 486, 486, 496, 496, 510, 510, 548, 548, 565, 565, 577, 577, 722, 722, 756, 756, 777, 777, 787, 787, 805, 805, 807, 807, 811, 811, 897, 897, 947, 947, 954, 954, 957, 957, 976, 976, 1032, 1032, 1101, 1101, 1154, 1154, 1161, 1161, 1203, 1203, 1303, 1303, 1313, 1313, 1425, 1425, 1438, 1438, 1589, 1589, 1594, 1594, 3020, 3020, 3032, 3032, 3072, 3072, 3088, 3088, 3556, 3556, 3557, 3557, 3593, 3593, 3593, 3593], "q = (0, 1/2, 1/2)": [16, 16, 20, 20, 80, 80, 109, 109, 137, 137, 144, 144, 154, 154, 163, 163, 176, 176, 182, 182, 183, 183, 189, 189, 198, 198, 218, 218, 221, 221, 230, 230, 237, 237, 251, 251, 254, 254, 261, 261, 264, 264, 304, 304, 324, 324, 336, 336, 340, 340, 368, 368, 386, 386, 388, 388, 423, 423, 486, 486, 496, 496, 510, 510, 548, 548, 566, 566, 577, 577, 722, 722, 764, 764, 767, 767, 792, 792, 805, 805, 807, 807, 811, 811, 897, 897, 947, 947, 954, 954, 957, 957, 976, 976, 1032, 1032, 1101, 1101, 1155, 1155, 1160, 1160, 1203, 1203, 1303, 1303, 1313, 1313, 1425, 1425, 1438, 1438, 1589, 1589, 1594, 1594, 3020, 3020, 3032, 3032, 3072, 3072, 3088, 3088, 3556, 3556, 3557, 3557, 3593, 3593, 3593, 3593], "q = (0, 0, 1/2)": [20, 20, 30, 30, 72, 72, 121, 121, 135, 135, 144, 144, 149, 149, 159, 159, 162, 162, 182, 182, 192, 192, 201, 201, 205, 205, 213, 213, 217, 217, 228, 228, 242, 242, 246, 246, 256, 256, 267, 267, 295, 295, 313, 313, 321, 321, 329, 329, 346, 346, 356, 356, 378, 378, 386, 386, 417, 417, 477, 477, 500, 500, 525, 525, 546, 546, 565, 565, 589, 589, 719, 719, 758, 758, 791, 791, 796, 796, 805, 805, 811, 811, 813, 813, 893, 893, 943, 943, 968, 968, 987, 987, 992, 992, 1033, 1033, 1095, 1095, 1108, 1108, 1121, 1121, 1209, 1209, 1298, 1298, 1311, 1311, 1427, 1427, 1432, 1432, 1580, 1580, 1586, 1586, 3018, 3018, 3031, 3031, 3072, 3072, 3090, 3090, 3548, 3548, 3552, 3552, 3591, 3591, 3592, 3592], "q = (1/2, 0, 0)": [66, 68, 75, 75, 78, 84, 110, 128, 133, 145, 153, 153, 158, 159, 163, 165, 166, 169, 175, 178, 179, 200, 215, 216, 219, 220, 226, 227, 229, 234, 239, 244, 244, 245, 249, 250, 256, 266, 275, 281, 286, 296, 302, 304, 308, 320, 322, 336, 336, 346, 367, 374, 384, 384, 386, 392, 415, 425, 475, 482, 493, 505, 506, 510, 545, 549, 565, 572, 576, 586, 720, 722, 760, 762, 764, 765, 788, 792, 801, 807, 814, 816, 818, 819, 893, 893, 940, 940, 977, 977, 1005, 1008, 1008, 1009, 1029, 1030, 1098, 1102, 1117, 1120, 1122, 1123, 1201, 1202, 1292, 1292, 1312, 1313, 1428, 1428, 1429, 1429, 1569, 1569, 1569, 1570, 3020, 3020, 3030, 3030, 3072, 3072, 3091, 3091, 3547, 3547, 3548, 3550, 3603, 3603, 3607, 3609], "q = (1/2, 0, 1/2)": [74, 74, 77, 77, 87, 87, 102, 102, 142, 142, 153, 153, 158, 158, 164, 164, 165, 165, 176, 176, 197, 197, 216, 216, 219, 219, 223, 223, 235, 235, 241, 241, 245, 245, 248, 248, 263, 263, 280, 280, 288, 288, 302, 302, 315, 315, 332, 332, 338, 338, 371, 371, 384, 384, 387, 387, 422, 422, 476, 476, 502, 502, 505, 505, 548, 548, 567, 567, 583, 583, 721, 721, 754, 754, 773, 773, 787, 787, 805, 805, 815, 815, 819, 819, 893, 893, 940, 940, 977, 977, 1006, 1006, 1008, 1008, 1030, 1030, 1100, 1100, 1118, 1118, 1122, 1122, 1202, 1202, 1292, 1292, 1312, 1312, 1428, 1428, 1429, 1429, 1569, 1569, 1570, 1570, 3020, 3020, 3030, 3030, 3072, 3072, 3091, 3091, 3547, 3547, 3549, 3549, 3603, 3603, 3608, 3608], "q = (1/2, 1/2, 1/2)": [83, 83, 106, 106, 125, 125, 137, 137, 145, 145, 158, 158, 158, 158, 168, 168, 169, 169, 175, 175, 176, 176, 190, 190, 191, 191, 210, 210, 210, 210, 223, 223, 229, 229, 252, 252, 253, 253, 273, 273, 287, 287, 336, 336, 339, 339, 352, 352, 361, 361, 372, 372, 391, 391, 407, 407, 439, 439, 495, 495, 495, 495, 514, 514, 538, 538, 554, 554, 571, 571, 726, 726, 757, 757, 777, 777, 780, 780, 808, 808, 811, 811, 812, 812, 897, 897, 937, 937, 962, 962, 978, 978, 982, 982, 1029, 1029, 1101, 1101, 1144, 1144, 1153, 1153, 1202, 1202, 1296, 1296, 1314, 1314, 1428, 1428, 1434, 1434, 1565, 1565, 1566, 1566, 3021, 3021, 3031, 3031, 3072, 3072, 3089, 3089, 3552, 3552, 3554, 3554, 3596, 3596, 3596, 3596], "q = (1/2, 1/2, 0)": [92, 92, 98, 98, 126, 126, 134, 134, 145, 145, 157, 157, 161, 161, 164, 164, 172, 172, 175, 175, 178, 178, 188, 188, 199, 199, 203, 203, 212, 212, 223, 223, 229, 229, 251, 251, 253, 253, 272, 272, 287, 287, 337, 337, 340, 340, 353, 353, 361, 361, 369, 369, 394, 394, 406, 406, 438, 438, 490, 490, 504, 504, 511, 511, 538, 538, 554, 554, 571, 571, 726, 726, 761, 761, 767, 767, 786, 786, 807, 807, 810, 810, 813, 813, 897, 897, 937, 937, 962, 962, 980, 980, 981, 981, 1029, 1029, 1101, 1101, 1144, 1144, 1153, 1153, 1202, 1202, 1296, 1296, 1314, 1314, 1428, 1428, 1434, 1434, 1565, 1565, 1566, 1566, 3021, 3021, 3031, 3031, 3071, 3071, 3089, 3089, 3552, 3552, 3554, 3554, 3596, 3596, 3596, 3596]}, "dispersion_cm-1": {"(ζ, 0, 0)": {"ζ = 0": [0, 0, 0, 36, 37, 111, 114, 130, 131, 139, 143, 144, 146, 152, 156, 158, 161, "…", 3552, 3591, 3592, 3593, 3617], "ζ = 1/12*": [-4, 16, 33, 36, 49, 102, 123, 127, 136, 137, 141, 144, 146, 151, 154, "…", 3552, 3592, 3593, 3593, 3616], "ζ = 1/4*": [23, 40, 47, 81, 96, 96, 118, 124, 127, 131, 141, 144, 149, 153, 163, "…", 3550, 3597, 3599, 3601, 3614], "ζ = 1/2": [66, 68, 75, 75, 78, 84, 110, 128, 133, 145, 153, 153, 158, 159, 163, "…", 3550, 3603, 3603, 3607, 3609]}, "(0, ζ, 0)": {"ζ = 0": [0, 0, 0, 36, 37, 111, 114, 130, 131, 140, 143, 144, 146, 152, 156, 158, 161, "…", 3552, 3566, 3591, 3591, 3592, 3593], "ζ = 1/4*": [5, 18, 55, 89, 94, 97, 101, 106, 124, 135, 142, 144, 153, 156, 156, "…", 3555, 3562, 3592, 3592, 3593, 3593], "ζ = 5/12*": [-21, -16, 48, 50, 83, 93, 98, 104, 136, 138, 138, 147, 153, 155, 160, "…", 3559, 3592, 3593, 3593, 3593], "ζ = 1/2": [16, 16, 19, 19, 92, 92, 98, 98, 137, 137, 143, 143, 154, 154, 163, 163, 175, 175, 182, 182, 183, 183, 187, 187, 200, 200, 217, 217, 224, 224, "…", 3088, 3088, 3556, 3556, 3557, 3557, 3593, 3593, 3593, 3593]}, "(0, 0, ζ)": {"ζ = 0": [0, 0, 0, 36, 37, 111, 114, 130, 131, 139, 143, 144, 146, 152, 156, 158, 161, "…", 3552, 3552, 3591, 3591, 3592, 3593], "ζ = 1/4*": [12, 12, 32, 34, 39, 100, 115, 127, 132, 138, 143, 145, 146, 150, 158, "…", 3552, 3552, 3591, 3591, 3592, 3593], "ζ = 1/2": [20, 20, 30, 30, 72, 72, 121, 121, 135, 135, 144, 144, 149, 149, 159, 159, 162, 162, 182, 182, 192, 192, 201, 201, 205, 205, 213, 213, 217, 217, "…", 3091, 3091, 3548, 3548, 3552, 3552, 3591, 3591, 3593, 3593]}}, "density_of_states": {"bin_width_cm-1": 200, "percent_of_modes": [18, 24, 11, 6, 12, 6, 5, 6, 0, 0, 0, 0, 0, 0, 0, 6, 0, 5, 1], "percent_imaginary": "<0.1"}, "mean_frequency_cm-1": null, "zero_point_energy_meV_per_atom": null, "vibrational_entropy_J_per_K_mol_atoms": null, "isochoric_heat_capacity_J_per_K_mol_atoms": null}, "structure": {"cell": {"a": 5.633, "b": 4.733, "c": 15.357, "beta": 101.92}, "sites": [["Co", "4e", 0.2417, 0.1046, 0.2337], ["H", "4e", 0.0474, 0.5324, 0.1391], ["H", "4e", 0.233, 0.5532, 0.5054], ["H", "4e", 0.3234, 0.5343, 0.1392], ["H", "4e", 0.3515, 0.2759, 0.9818], ["C", "4e", 0.3734, 0.0475, 0.9762], ["P", "4e", 0.3108, 0.5356, 0.3597], ["O", "4e", 0.0682, 0.1125, 0.8166], ["O", "4e", 0.1829, 0.09, 0.6337], ["O", "4e", 0.3059, 0.6481, 0.8469], ["O", "4e", 0.4943, 0.6138, 0.6829]], "relaxed_in": "r²SCAN+rVV10", "starting_structure": "a measured one from the Crystallography Open Database"}, "ground_state": {"method": "r²SCAN+rVV10", "program": "our DFT code", "energy_above_hull_meV_per_atom": 43, "magnetic_order": "antiferromagnetic"}, "notes_on_the_results": {"notes": ["The force constants are from frozen waves at 8 distinct wavevectors, on a superlattice that is at least 9 Å across. One more wave was calculated, where the interpolation was imaginary.", "It isn't settled whether any mode is imaginary. The lowest calculated mode is 22i cm⁻¹ at q = (0, 1/3, 0). That mode's stiffness is within the calculation's noise of zero. It has 41% of its kinetic energy on O, 27% on Co, 15% on P and 13% on H, and moves the atoms mostly along a. H moves furthest.", "The sums over the modes don't count as values, since they need every mode to be real, which is in doubt. With every imaginary mode taken as a real one of the same size, the sums over the zone give a mean frequency of 923 cm⁻¹, a zero-point energy of 171.6 meV per atom, and at 298 K an entropy of 12.7 and a heat capacity of 12.8 J/(K·mol of atoms). The lowest gap in the spectrum runs from 439 to 471 cm⁻¹.", "The forces are those of its calculated antiferromagnetic order at 0 K.", "The dispersion's lines are in the reciprocal axes of the conventional cell, and run from Γ up to the wave that doubles the primitive cell. A point with * is interpolated, which is least sure for the lowest branches, and can make a real mode imaginary. At ζ = 0 the longitudinal modes have their shift for that direction. On a superlattice under 10 Å across, a low mode with * can be off by half or more, as one was in our test of HfVGe. Here the interpolation may well make the lowest modes too soft. Only the lowest and the highest modes are listed, and … stands for the rest."]}, "run_times": {"this_property": ["Our DFT code, r²SCAN+rVV10 single point, 365 runs (spin-polarised): from 38 s (44 atoms, 72 k-points) to 13 min (132 atoms, 24 k-points) on 16 vCPUs, summing to 18 h.", "Our DFT code, PBEsol+U single point, 3 runs (44 atoms, spin-polarised): from 13 s (24 k-points) to 35 s (100 k-points) on 16 vCPUs, summing to 64 s.", "Our DFT code, PBEsol+U search for the lowest filling of the orbitals (44 atoms, 9 k-points, spin-polarised, light settings): 85 s on 4 vCPUs (Intel Xeon).", "Our DFT code, PBEsol+U relaxation (44 atoms, 24 k-points, spin-polarised, 9 steps): 32 s on 16 vCPUs (AMD EPYC).", "Our DFT code, PBEsol+U single point with band energies, 2 runs (44 atoms, 100 k-points, spin-polarised): 49 s (bands at 39 k-points) and 62 s (bands at 120 k-points) on 16 vCPUs (AMD EPYC).", "Our DFT code, PBEsol+U DFPT permittivity and Born charges with their ground state (44 atoms, 50 k-points, 72-point k-mesh for the field's response in a reduced basis, spin-polarised): 12 min on 16 vCPUs (Intel Xeon).", "phonopy, phonon spectrum and thermal properties from given force constants (44 atoms): 17 s on 4 vCPUs (AMD EPYC).", "phonopy, phonon density of states from given force constants (44 atoms): 7 s on 4 vCPUs (AMD EPYC).", "phonopy, phonon dispersion from given force constants (44 atoms): 3 s on 4 vCPUs (AMD EPYC).", "Together these used 285 vCPU-hours."]}}